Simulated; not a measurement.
{"formula": "RaFeO2Br", "space_group": "Cmcm", "property": "band gap", "method": {"name": "HSE06, without phonons or spin–orbit coupling, but for the values that name the coupling", "program": "dft", "known_error": "In our tests on 44 magnetic insulators of 3d metals, HSE06 missed the measured gap, mostly an edge of absorption, by 0.7 eV on average, and was usually too wide."}, "notes": ["Whether the gap is direct is judged in the zone of the magnetic cell, which is twice as large as the crystal's primitive cell and folds its bands.", "That is with the moments along c, and is only an estimate, since a magnet's band edges may be other states in the two methods.", "The remaining notes are on the crystal's structure and ground state.", "Nearly all the compounds of Ra from which the hull is built are copies of like elements' compounds, so a missing competing phase is likelier than usual.", "r²SCAN+U can choose the wrong magnetic order, or give one to a crystal that really has none."], "caution": "The crystal's structure or ground state is in some doubt; see the notes after the results.", "structure": {"cell": {"a": 6.34, "b": 13.094, "c": 5.658}, "sites": [["Ra", "4c", 0, 0.1154, 0.25], ["Fe", "4c", 0, 0.5121, 0.25], ["O", "8e", 0.2894, 0, 0], ["Br", "4c", 0, 0.7239, 0.25]], "relaxed_in": "r²SCAN+U (U = 2.5 eV on Fe)", "starting_structure": "a guess, made by putting other elements into a known structure and scaling its cell"}, "values": {"band_gap_eV": 1.74, "gap_type": "direct", "least_direct_gap_eV": 1.74, "band_gap_with_spin_orbit_eV": 1.74, "sizes_of_the_largest_moments_within_atomic_spheres_μB": {"Fe": 3.9, "O": 0.3}}, "ground_state": {"method": "r²SCAN+U", "program": "dft", "energy_above_hull_meV_per_atom": 198, "band_gap_eV": 0.75, "band_gap_with_spin_orbit_eV": 0.75, "magnetic_order": "antiferromagnetic", "kind_of_order_is_decided_in_this_method": false}, "notes_on_the_results": {"notes": ["Spin–orbit coupling doesn't change the gap in r²SCAN+U on this structure, and so is taken not to change HSE06's.", "The remaining notes are on the crystal's structure and ground state.", "The magnetic order is undecided, since the lowest states are too close to rank with confidence."]}, "run_times": {"this_property": ["HSE06 single point with band energies (20 atoms, 8 k-points, bands at 4 k-points, spin-polarised): 27 s on 32 vCPUs (Intel Xeon)."]}}